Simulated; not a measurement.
{"formula": "MgNb3O8", "space_group": "Cm", "property": "dielectric response", "method": {"name": "PBEsol+U (U = 3.5 eV on Nb) perturbation theory, at 0 K, in its magnetic order and averaged over that order's domains", "program": "dft", "known_error": "In our tests of PBEsol on magnetic insulators, nearly all with a U, the electronic permittivity was typically 17% above the measured one (17 crystals, whose mean errors ran from 5 to 40%), and the static one typically 15% off, mostly too high, and at worst by about 43% (19, many measured at room temperature), but no tested crystal had a moment on a 4d or 5d metal."}, "notes": ["The indices and the reflectance, at normal incidence, hold well below the gap and above the vibrations, and the polarisability is by Clausius and Mossotti's relation. A single permittivity is a mean over directions, and the single index and the reflectance follow from the mean electronic permittivity. The principal indices are listed lowest first, and the birefringence is their spread.", "Tensors have x along a and y in the plane of a and b, and a Born tensor is that of the atom at its site's listed position, with a row for each direction of the field. An element's sites are numbered in the structure's order.", "The listed frequencies are harmonic, at Γ and transverse, with each degenerate set given once. Stability away from Γ wasn't calculated.", "The static permittivity is for a cell that keeps its shape, so it leaves out any part from a piezoelectric strain.", "The remaining notes are on the crystal's structure and ground state.", "r²SCAN can choose the wrong magnetic order, or give one to a crystal that really has none."], "caution": "Some of these results are doubtful; see the notes after them.", "values": {"static_permittivity": 28.9, "electronic_permittivity": 5.15, "ionic_permittivity": 23.8, "refractive_index": 2.27, "principal_refractive_indices": [2.217, 2.294, 2.297], "birefringence": 0.08, "reflectance_below_the_gap": 0.151, "electronic_polarisability_Å3_per_formula_unit": 22.3, "static_permittivity_tensor": [[14.0, 0, 0], [0, 53.3, 0], [0, 0, 19.4]], "electronic_permittivity_tensor": [[5.26, 0, 0.06], [0, 5.26, 0], [0.06, 0, 4.93]], "born_charges_e": [{"site": "Mg", "mean": 2.39, "tensor": [[2.64, 0, 0.04], [0, 1.86, 0], [0.11, 0, 2.68]]}, {"site": "Nb1", "mean": 5.73, "tensor": [[6.04, 0, 1.39], [0, 6.25, 0], [0.69, 0, 4.89]]}, {"site": "Nb2", "mean": 6.64, "tensor": [[4.74, 0, 0.36], [0, 8.26, 0], [0.08, 0, 6.94]]}, {"site": "Nb3", "mean": 5.26, "tensor": [[4.58, 0, -0.53], [0, 4.6, 0], [-0.17, 0, 6.59]]}, {"site": "O1", "mean": -1.82, "tensor": [[-1.07, 0, -0.54], [0, -1.1, 0], [-0.07, 0, -3.29]]}, {"site": "O2", "mean": -2.24, "tensor": [[-3.15, 0, -0.79], [0, -1.09, 0], [-1.13, 0, -2.48]]}, {"site": "O3", "mean": -2.31, "tensor": [[-3.56, 0, -0.53], [0, -0.87, 0], [0.07, 0, -2.49]]}, {"site": "O4", "mean": -2.77, "tensor": [[-0.68, 0, 0.25], [0, -1.13, 0], [-0.3, 0, -6.49]]}, {"site": "O5", "mean": -2.48, "tensor": [[-2.72, 0, 0.45], [0, -1.9, 0], [0.8, 0, -2.83]]}, {"site": "O6", "mean": -2.77, "tensor": [[-3.13, 0, -0.1], [0, -4.38, 0], [-0.22, 0, -0.81]]}, {"site": "O7", "mean": -2.96, "tensor": [[-1.2, 0, 0.01], [0, -6.38, 0], [0.16, 0, -1.31]]}, {"site": "O8", "mean": -2.67, "tensor": [[-2.51, 0, -0.01], [0, -4.13, 0], [-0.03, 0, -1.38]]}], "infrared_active_frequencies_cm-1": [67, 125, 138, 154, 168, 186, 200, 212, 236, 241, 245, 264, 272, 281, 293, 330, 335, 344, 376, 385, 406, 439, 451, 456, 471, 494, 524, 544, 637, 684, 741, 806, 910], "permittivity_that_each_adds": [7.83, 0.02, 3.49, 0.16, 0.84, 1.05, 0.3, 0.62, 0.2, 0.21, 1.09, 0.9, 0.47, 0.02, 0.31, 0.51, 0.85, 0.06, 0.33, 0.05, 1.27, 0.29, 0.09, 1.0, 0.15, 0.18, 0.2, 0.68, 0.02, 0.21, 0.19, 0.08, 0.1], "other_optical_frequencies_cm-1": [], "highest_polar_longitudinal_frequency_cm-1": 971}, "structure": {"cell": {"a": 12.598, "b": 3.922, "c": 6.759, "beta": 106.79}, "sites": [["Mg", "2a", 0, 0, 0], ["Nb", "2a", 0.0941, 0, 0.5756], ["Nb", "2a", 0.301, 0, 0.0161], ["Nb", "2a", 0.3999, 0, 0.6035], ["O", "2a", 0.061, 0, 0.3036], ["O", "2a", 0.1474, 0, 0.9294], ["O", "2a", 0.2541, 0, 0.6559], ["O", "2a", 0.3394, 0, 0.3124], ["O", "2a", 0.4478, 0, 0.9309], ["O", "2a", 0.5684, 0, 0.6151], ["O", "2a", 0.8271, 0, 0.0106], ["O", "2a", 0.9385, 0, 0.6456]], "relaxed_in": "r²SCAN", "starting_structure": "a calculated one from the Alexandria database"}, "ground_state": {"method": "r²SCAN", "program": "dft", "energy_above_hull_meV_per_atom": 56, "magnetic_order": "antiferromagnetic"}, "notes_on_the_results": {"notes": ["In r²SCAN the gap is under 0.3 eV, so the crystal was relaxed again in PBEsol+U, with a U of 3.5 eV on Nb. These results are for that crystal, and the structure that is given is the one from which it began. The new cell is 0.8% larger, and its gap on the k-mesh is 1.34 eV.", "The least direct gap is only 1.36 eV in PBEsol+U, whose gaps are usually too narrow, so the electronic permittivity and the figures that follow from it may be too large. In our tests r²SCAN's ε∞ was 7% above measurement in GaAs, but 29% in Cu₂O, whose band edge has d states.", "Of the 23.8 that the ions add to the mean permittivity, 7.83 comes from the vibration at 67 cm⁻¹ (kinetic energy 95% Nb) and 3.49 from that at 138 cm⁻¹ (75% Nb and 17% O). The polar vibrations' mean frequency, weighted by what each adds and taken over inverse squares, is 106 cm⁻¹.", "The lowest optical vibration's kinetic energy is 95% Nb, and the highest one's 90% O.", "With so narrow a gap the electronic permittivity can be far off.", "The remaining notes are on the crystal's structure and ground state.", "In r²SCAN, a gap as narrow as this crystal's is often half the real one, or less."]}, "run_times": {"this_property": ["PBEsol+U single point, 3 runs (24 atoms, spin-polarised): from 11 s (36 k-points) to 32 s (140 k-points) on 16 vCPUs (AMD EPYC), summing to 55 s.", "PBEsol+U single point, 2 runs (24 atoms, 18 k-points, spin-polarised, light settings): 14 to 16 s each on 4 vCPUs (AMD EPYC).", "PBEsol+U search for the lowest filling of the orbitals, 2 runs (24 atoms, 12 k-points, spin-polarised, light settings): 13 to 78 s each on 4 vCPUs (AMD EPYC).", "PBEsol+U relaxation (24 atoms, 72 k-points, spin-polarised, 8 steps): 44 s on 16 vCPUs (AMD EPYC).", "PBEsol+U single point with band energies, 3 runs (24 atoms, 140 k-points, spin-polarised): from 29 s (bands at 15 k-points) to 74 s (bands at 141 k-points) on 16 vCPUs (AMD EPYC), summing to 2.4 min.", "PBEsol+U DFPT Γ-point phonons, permittivity and Born charges with their ground state (24 atoms, 80 k-points, 96-point k-mesh for the field's response in a reduced basis, spin-polarised): 2.5 h on 16 vCPUs (AMD EPYC).", "Together these used 41 vCPU-hours."]}}